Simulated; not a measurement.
{"formula": "GaV2O5", "space_group": "P-1", "property": "a calculation that gave no result", "of": {"calculation": "the electrons' response", "settings": {"functional": "hse06"}}, "method": {"name": "the electrons' response in HSE06, for the crystal as relaxed in r²SCAN+U (U = 1 eV on V)", "program": "dft"}, "notes": ["The remaining notes are on the crystal's structure and ground state.", "In our tests on oxides, the gap in r²SCAN with a U missed measured ones by 0.5 eV on average, and was about as often too wide as too narrow.", "r²SCAN+U can choose the wrong magnetic order, or give one to a crystal that really has none."], "structure": {"cell": {"a": 6.036, "b": 8.994, "c": 9.776, "alpha": 95.12, "beta": 107.92, "gamma": 99.58}, "sites": [["Ga", "2i", 0.0603, 0.6882, 0.2778], ["Ga", "2i", 0.21, 0.6188, 0.613], ["Ga", "2i", 0.4363, 0.3094, 0.7227], ["V", "1a", 0, 0, 0], ["V", "1d", 0.5, 0, 0], ["V", "2i", 0.0665, 0.9663, 0.65], ["V", "2i", 0.1379, 0.6469, 0.9495], ["V", "2i", 0.2958, 0.3794, 0.3858], ["V", "2i", 0.3645, 0.3533, 0.052], ["V", "2i", 0.4305, 0.0258, 0.3465], ["O", "2i", 0.0012, 0.2378, 0.3883], ["O", "2i", 0.0596, 0.4005, 0.9184], ["O", "2i", 0.0818, 0.5415, 0.3992], ["O", "2i", 0.1081, 0.0226, 0.2137], ["O", "2i", 0.1466, 0.198, 0.6972], ["O", "2i", 0.1817, 0.3778, 0.1805], ["O", "2i", 0.2069, 0.8454, 0.9918], ["O", "2i", 0.238, 0.001, 0.4999], ["O", "2i", 0.294, 0.1545, 0.012], ["O", "2i", 0.3153, 0.6255, 0.8201], ["O", "2i", 0.3519, 0.7991, 0.3048], ["O", "2i", 0.3833, 0.9784, 0.7869], ["O", "2i", 0.4081, 0.4565, 0.6017], ["O", "2i", 0.4419, 0.6001, 0.0818], ["O", "2i", 0.4895, 0.7538, 0.6079]], "relaxed_in": "r²SCAN+U (U = 1 eV on V)", "starting_structure": "a calculated one from the Materials Project"}, "ground_state": {"method": "r²SCAN+U", "program": "dft", "energy_above_hull_meV_per_atom": 1, "magnetic_order": "antiferromagnetic"}, "notes_on_the_results": {"notes": ["This cell's response would need more memory than we allow."]}, "run_times": {"this_calculation": ["HSE06 single point (96 atoms, 12 k-points, spin-polarised): 3.6 h on 32 vCPUs (Intel Xeon).", "HSE06 DFPT permittivity and Born charges with their ground state, with its SCF unconverged (96 atoms, 12 k-points, spin-polarised): 19 min on 32 vCPUs (Intel Xeon).", "HSE06 DFPT permittivity and Born charges with their ground state, out of memory (96 atoms, 12 k-points, spin-polarised): 3.5 h on 32 vCPUs (Intel Xeon).", "Together these used 236 vCPU-hours."]}}